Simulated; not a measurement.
{"formula": "CsFeAlH6", "space_group": "P312", "property": "relaxed structure and formation energy", "method": {"name": "r²SCAN", "program": "dft", "known_error": "On compounds other than oxides and halides in our tests, it missed measured formation enthalpies by 0.06 eV per atom and volumes by 1.6% on average. Its competing phases and elements may have used any of our builds. Put on one zero, their energies agreed within 0.13 meV per atom in nine of ten, but about one magnetic run in fifty ended in another state."}, "notes": ["A learned potential took the relaxation's first steps, and DFT finished it. No distortion of lower symmetry was looked for, except any that an order of spins or orbitals brings, so the crystal may be unstable against one.", "The hull is built from a list of measured and predicted phases of these elements, in the same method. Most of those were relaxed by a learned potential and then loosely by DFT, which in a few left the potential's cell as it was.", "In our tests the cohesive energies of 22 transition metals missed by 0.4 eV per atom on average, and a compound carries its elements' errors in proportion.", "The formation energy leaves out zero-point energy, which matters with so much hydrogen.", "Our list of phases has no other structure of this formula, so none was compared.", "The gap in r²SCAN is typically 20 to 30% too narrow, by our tests."], "structure": {"cell": {"a": 4.31, "c": 6.563}, "sites": [["Cs", "1a", 0, 0, 0], ["Fe", "1d", "1/3", "2/3", 0.5], ["Al", "1f", "2/3", "1/3", 0.5], ["H", "6l", 0.0392, 0.3809, 0.3516]], "relaxed_in": "r²SCAN", "before_relaxation": {"source": "a calculated one from the Alexandria database", "space_group": "P312", "cell": {"a": 4.309, "c": 6.563}, "sites": [["Cs", "1a", 0, 0, 0], ["Fe", "1d", "1/3", "2/3", 0.5], ["Al", "1f", "2/3", "1/3", 0.5], ["H", "6l", 0.0445, 0.3784, 0.3499]]}}, "values": {"formation_energy_eV_per_atom": -0.217, "energy_above_hull_meV_per_atom": 0, "cohesive_energy_eV_per_atom": 2.77, "band_gap_eV": 1.69, "gap_is_direct": false, "least_direct_gap_eV": 1.78, "density_g_per_cm3": 3.49, "volume_Å3_per_atom": 11.73, "magnetic_order": "none", "dimensions_of_bonding": 3, "is_polar": false, "nearest_neighbours_Å": {"Fe–H": 1.58, "Al–H": 1.8, "Cs–H": 2.79}, "neighbours": {"Cs": "6 H at 2.79 Å", "Fe": "6 H at 1.58 Å and 3 Al at 2.49 Å [FeH₆ octahedron, angles 86 to 95°]", "Al": "6 H at 1.80 Å and 3 Fe at 2.49 Å [AlH₆ octahedron, angles 79 to 95°]", "H": "1 Fe at 1.58 Å, 1 Al at 1.80 Å and 1 Cs at 2.79 Å"}, "lowest_mixture_of_other_formulas": [{"formula": "Cs3Al2H9", "space_group": "P6_3/mmc", "share_of_atoms": 0.311, "formation_energy_eV_per_atom": -0.335, "structure_is_from": "Alexandria"}, {"formula": "H2", "share_of_atoms": 0.289}, {"formula": "CsAlH4", "space_group": "Pnma", "share_of_atoms": 0.267, "formation_energy_eV_per_atom": -0.296, "structure_is_by_analogy": true}, {"formula": "Fe5Al", "space_group": "C2/m", "share_of_atoms": 0.133, "formation_energy_eV_per_atom": -0.138, "structure_is_by_analogy": true}], "energy_above_that_mixture_meV_per_atom": -15}, "notes_on_the_results": {"notes": ["Through its 6 H, Fe shares edges with 3 Al. Through its 6 H, Al shares edges with 3 Fe. That count leaves out Cs.", "The formation energy is relative to bcc Cs, ferromagnetic bcc Fe, fcc Al and H₂ molecules.", "The relaxed crystal is itself among the listed phases, one from Alexandria.", "No moments survive from a start with parallel spins.", "The band gap is indirect, from a point near k = (0.34, 0.32, 0.14) to L. The least direct gap lies at a point near k = (0.34, 0.32, 0.09). Here k is in the reciprocal axes of the conventional cell."]}, "run_times": {"relaxation_and_ground_state": ["The learned potential PET-OMat, first guess at the structure, which DFT may not use (9 atoms): 11 s on 4 vCPUs (AMD EPYC).", "r²SCAN single point, 2 runs (9 atoms): 6 s (81 k-points, spin-polarised) and 8 s (384 k-points) on 4 vCPUs (Intel Xeon).", "r²SCAN relaxation (9 atoms, 81 k-points, 6 steps): 8 s on 4 vCPUs (AMD EPYC).", "r²SCAN single point with band energies, 3 runs (9 atoms, 81 k-points): from 6 s (bands at 24 k-points) to 11 s (bands at 92 k-points) on 4 vCPUs, summing to 27 s.", "Together these used 4.0 vCPU-minutes."]}}